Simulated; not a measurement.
{"formula": "CaNi2O3(O2)", "space_group": "Pmmn", "property": "relaxed structure and formation energy", "method": {"name": "r²SCAN", "program": "dft", "known_error": "On oxides and halides in our tests, it missed measured formation enthalpies by 0.07 eV per atom and volumes by 1% on average. Its competing phases and elements may have used any of our builds. Put on one zero, their energies agreed within 0.13 meV per atom in nine of ten, but about one magnetic run in fifty ended in another state."}, "notes": ["A learned potential took the relaxation's first steps, and DFT finished it. No distortion of lower symmetry was looked for, except any that an order of spins or orbitals brings, so the crystal may be unstable against one.", "The hull is built from a list of measured and predicted phases of these elements, in the same method. Most of those were relaxed by a learned potential and then loosely by DFT, which in a few left the potential's cell as it was.", "In our tests the cohesive energies of 22 transition metals missed by 0.4 eV per atom on average, and a compound carries its elements' errors in proportion.", "A label such as O1 counts that element's sites, in the structure's order.", "The formation energy is relative to fcc Ca, ferromagnetic fcc Ni and O₂ molecules.", "Our list of phases has no other structure of this formula, so none was compared.", "Its gap is called direct or indirect in the zone of the magnetic cell, which is twice as large as the crystal's primitive cell and folds its bands.", "r²SCAN can choose the wrong magnetic order, or give one to a crystal that really has none."], "caution": "Some of these results are doubtful; see the notes after them.", "structure": {"origin_choice": 2, "cell": {"a": 3.617, "b": 10.395, "c": 5.427}, "sites": [["Ca", "2a", 0.25, 0.25, 0.0591], ["Ni", "4e", 0.25, 0.6001, 0.5156], ["O", "2b", 0.25, 0.75, 0.6818], ["O", "4e", 0.25, 0.0687, 0.3982], ["O", "4e", 0.25, 0.6793, 0.191]], "relaxed_in": "r²SCAN", "before_relaxation": {"source": "a calculated one from the Alexandria database", "space_group": "Pmmn", "origin_choice": 2, "cell": {"a": 3.68, "b": 10.671, "c": 5.532}, "sites": [["Ca", "2a", 0.25, 0.25, 0.0763], ["Ni", "4e", 0.25, 0.601, 0.5059], ["O", "2b", 0.25, 0.75, 0.6759], ["O", "4e", 0.25, 0.0681, 0.4001], ["O", "4e", 0.25, 0.6812, 0.1813]]}}, "values": {"formation_energy_eV_per_atom": -1.394, "energy_above_hull_meV_per_atom": 161, "cohesive_energy_eV_per_atom": 4.59, "band_gap_eV": 0.35, "gap_is_direct": true, "least_direct_gap_eV": 0.35, "density_g_per_cm3": 3.86, "volume_Å3_per_atom": 12.75, "magnetic_order": "antiferromagnetic", "kind_of_order_is_decided_in_this_method": true, "net_moment_μB_per_formula_unit": 0.0, "dimensions_of_bonding": 3, "is_polar": false, "nearest_neighbours_Å": {"O–O": 1.47, "Ni–O": 1.8, "Ca–O": 2.29}, "neighbours": {"Ca": "8 O (2 at 2.29, 4 at 2.38 and 2 at 2.63 Å)", "Ni": "5 O at 1.80 to 1.94 Å", "O1": "2 Ni at 1.80 Å (120° apart) and 2 Ca at 2.29 Å", "O2": "3 Ni (1 at 1.87 and 2 at 1.90 Å) and 1 Ca at 2.63 Å", "O3": "1 O at 1.47 Å, 1 Ni at 1.94 Å (O–O–Ni 115°) and 2 Ca at 2.38 Å"}, "shortest_distances_of_other_pairs_Å": {"Ni–Ni": 2.76, "Ca–Ni": 3.32, "Ca–Ca": 3.62}, "lowest_mixture_of_other_formulas": [{"formula": "Ca2Ni3O8", "space_group": "C2/m", "share_of_atoms": 0.65, "formation_energy_eV_per_atom": -1.699, "structure_is_from": "the Materials Project"}, {"formula": "CaNi4O8", "space_group": "R-3m", "share_of_atoms": 0.325, "formation_energy_eV_per_atom": -1.386, "structure_is_from": "the Materials Project"}, {"formula": "O2", "space_group": "C2/m", "share_of_atoms": 0.025, "formation_energy_eV_per_atom": -0.028, "structure_is_from": "the Materials Project"}], "energy_above_that_mixture_meV_per_atom": 161}, "notes_on_the_results": {"notes": ["Through its 8 O, Ca shares faces with 2 Ca, edges with 4 Ni, and corners with 6 Ni. Through its 5 O, Ni shares edges with 2 Ca and 2 Ni, and corners with 3 Ca and 3 Ni (Ni–O–Ni 120 to 145°).", "Without a U, the gap in r²SCAN of a compound with moments on an open d shell can be several times too narrow."]}, "run_times": {"relaxation_and_ground_state": ["The learned potential PET-OMat, first guess at the structure, which DFT may not use (16 atoms): 11 s on 4 vCPUs (Intel Xeon).", "r²SCAN single point, 2 runs (16 atoms, spin-polarised): 21 s (60 k-points) and 3.1 min (440 k-points) on 4 vCPUs.", "r²SCAN relaxation (16 atoms, 180 k-points, spin-polarised, 8 steps): 5 s on one H100 GPU.", "r²SCAN single point, 14 runs (light settings): from 12 s (16 atoms, 96 k-points) to 46 s (16 atoms, 80 k-points, spin-polarised) on 4 vCPUs, summing to 6.1 min.", "r²SCAN single point, 12 runs (spin-polarised, light settings): from 7 s to 33 s (both of those: 32 atoms, 48 k-points) on 16 vCPUs, summing to 3.6 min.", "r²SCAN single point (32 atoms, 96 k-points, spin-polarised): 3 s on one H100 GPU.", "r²SCAN relaxation (32 atoms, 48 k-points, spin-polarised, 6 steps): 27 s on 16 vCPUs (Intel Xeon).", "r²SCAN single point with band energies, 2 runs (32 atoms, 96 k-points, spin-polarised): 27 s (bands at 5 k-points) and 83 s (bands at 120 k-points) on 16 vCPUs (Intel Xeon).", "Together these used 2.2 vCPU-hours and 8 s of an H100."]}}